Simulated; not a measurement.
{"formula": "MgCoCr4O8", "space_group": "I-4m2", "property": "altermagnetism and spin splitting", "method": {"name": "r²SCAN+U (U = 2.3 eV on Co and 1 eV on Cr)", "program": "dft", "known_error": "Its classing of a given order agreed with a second analysis for all 137 antiferromagnets in our tests, so it is as sure as the calculated order and structure."}, "notes": ["These values belong to the calculated collinear order, which may well not be the real one, and another order would have others.", "The remaining notes are on the crystal's structure and ground state.", "In our tests on oxides, the gap in r²SCAN with a U missed measured ones by 0.5 eV on average, and was about as often too wide as too narrow.", "r²SCAN+U can choose the wrong magnetic order, or give one to a crystal that really has none."], "caution": "The crystal's structure or ground state is in some doubt; see the notes after the results.", "structure": {"cell": {"a": 5.915, "c": 8.311}, "sites": [["Mg", "2a", 0, 0, 0], ["Co", "2c", 0, 0.5, 0.25], ["Cr", "8i", 0.2504, 0, 0.3743], ["O", "8i", 0.2263, 0, 0.6139], ["O", "8i", 0.2734, 0, 0.1347]], "relaxed_in": "r²SCAN+U (U = 2.3 eV on Co and 1 eV on Cr)", "starting_structure": "a calculated one from the Open Quantum Materials Database"}, "values": {"is_altermagnet": false, "largest_spin_moment_within_a_sphere_μB": 2.49}, "ground_state": {"method": "r²SCAN+U", "program": "dft", "energy_above_hull_meV_per_atom": 1, "magnetic_order": "antiferromagnetic"}, "notes_on_the_results": {"notes": ["In the calculated order, spins are opposed in all of the Cr–Cr pairs at 2.94 Å and in 3/8 at 2.96 Å. The real crystal's pattern can be another.", "It isn't an altermagnet, since a translation takes one spin's atoms to the other's, which makes the two spins' bands the same at every k-point. None of the orders that were searched is one.", "The remaining notes are on the crystal's structure and ground state.", "The crystal's structure is within 0.1 Å of space group F-43m.", "In rougher runs, whose k-points may differ, another magnetic order has nearly the lowest one's energy, and a gap in r²SCAN+U that is about 0.3 eV narrower.", "In its magnetic order, a distortion strains the crystal by up to 0.4% and shifts atoms by up to 0.01 Å, which is averaged out in the structure that is given."]}}